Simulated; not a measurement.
{"series": "AlN with 4 Zn on cation sites and 2 X on cation sites, in a cell of 48 formula units, stress-free", "what_changes": "the element X", "about": "These values are gathered from the members' own records, and the series may have further members that aren't given here. A pair of members is compared in the methods that have both. The methods disagree on it if two put it in opposite orders, each by more than any stated margin, and it's otherwise too close to tell if one is within that margin. Signs are counted likewise. A percentage is null where the mean size is within the margin. Agreement between methods doesn't show that they're right.", "quantities": [{"quantity": "the rock salt phase's energy over the wurtzite phase's, in meV per formula unit", "methods_and_checks": ["DFT, from structures that the learned potential PET-MAD proposed. Each semilocal functional has its own relaxations, and any other method is a single point on those of r²SCAN+rVV10. Rock salt's cations are always quasi-random. The nearest checks against measurements follow, for r²SCAN+rVV10. The dopant's share past which rock salt is lower than wurtzite, against where it first appears in films: 33% off on 4 values (mark 25%). This missed our marks. It's 49% against 35 to 40% in AlScN, 37% against 58% in ZnMgO, and 19% against 30% in AlCrN."], "members": [{"member": "Ta", "r²SCAN+rVV10": 333.2, "r²SCAN": 376.3, "PBEsol": 246.6, "LDA": 235.9, "HSE06": 327.3}, {"member": "V", "r²SCAN+rVV10": 347.7, "r²SCAN": 390.5, "PBEsol": 259.8, "LDA": 247.0, "HSE06": 350.8}], "agreement": {"margin": 2.0, "all methods": {"on_each_member's_sign": {"agree": 2, "disagree": 0}, "on_each_pair's_order": {"agree": 1, "disagree": 0}}, "r²SCAN against r²SCAN+rVV10": {"on_each_member's_sign": {"agree": 2, "disagree": 0}, "on_each_pair's_order": {"agree": 1, "disagree": 0}, "mean_difference": 43.0, "mean_absolute_difference_as_percent_of_the_mean_size": 12.6, "mean_absolute_difference_in_changes_between_members_as_percent_of_their_mean_size": 2.1}, "PBEsol against r²SCAN+rVV10": {"on_each_member's_sign": {"agree": 2, "disagree": 0}, "on_each_pair's_order": {"agree": 1, "disagree": 0}, "mean_difference": -87.2, "mean_absolute_difference_as_percent_of_the_mean_size": 25.6, "mean_absolute_difference_in_changes_between_members_as_percent_of_their_mean_size": 9.0}, "LDA against r²SCAN+rVV10": {"on_each_member's_sign": {"agree": 2, "disagree": 0}, "on_each_pair's_order": {"agree": 1, "disagree": 0}, "mean_difference": -99.0, "mean_absolute_difference_as_percent_of_the_mean_size": 29.1, "mean_absolute_difference_in_changes_between_members_as_percent_of_their_mean_size": 23.4}, "HSE06 against r²SCAN+rVV10": {"on_each_member's_sign": {"agree": 2, "disagree": 0}, "on_each_pair's_order": {"agree": 1, "disagree": 0}, "mean_difference": -1.4, "mean_absolute_difference_as_percent_of_the_mean_size": 1.3, "mean_absolute_difference_in_changes_between_members_as_percent_of_their_mean_size": 62.1}}}, {"quantity": "the wurtzite phase's gap, in eV", "methods_and_checks": ["DFT, from structures that the learned potential PET-MAD proposed. Each semilocal functional has its own relaxations, and any other method is a single point on those of r²SCAN+rVV10. The gap counts a defect's level. The nearest checks against measurements follow. The HSE06 gap, against AlScN, AlBN, AlYN and ZnMgO films: 12% off on 13 values (mark 10%); the changes are 39% off; 7 of 8 go the right way. This missed our marks."], "members": [{"member": "Ta", "r²SCAN+rVV10": 3.18, "r²SCAN": 3.2, "PBEsol": 2.77, "LDA": 2.75, "HSE06": 4.09}, {"member": "V", "r²SCAN+rVV10": 1.73, "r²SCAN": 1.73, "PBEsol": 1.5, "LDA": 1.48, "HSE06": 2.75}], "agreement": {"margin": 0.03, "all methods": {"on_each_member's_sign": {"agree": 2, "disagree": 0}, "on_each_pair's_order": {"agree": 1, "disagree": 0}}, "r²SCAN against r²SCAN+rVV10": {"on_each_member's_sign": {"agree": 2, "disagree": 0}, "on_each_pair's_order": {"agree": 1, "disagree": 0}, "mean_difference": 0.01, "mean_absolute_difference_as_percent_of_the_mean_size": 0.4, "mean_absolute_difference_in_changes_between_members_as_percent_of_their_mean_size": 1.4}, "PBEsol against r²SCAN+rVV10": {"on_each_member's_sign": {"agree": 2, "disagree": 0}, "on_each_pair's_order": {"agree": 1, "disagree": 0}, "mean_difference": -0.32, "mean_absolute_difference_as_percent_of_the_mean_size": 13.0, "mean_absolute_difference_in_changes_between_members_as_percent_of_their_mean_size": 12.4}, "LDA against r²SCAN+rVV10": {"on_each_member's_sign": {"agree": 2, "disagree": 0}, "on_each_pair's_order": {"agree": 1, "disagree": 0}, "mean_difference": -0.34, "mean_absolute_difference_as_percent_of_the_mean_size": 13.8, "mean_absolute_difference_in_changes_between_members_as_percent_of_their_mean_size": 12.4}, "HSE06 against r²SCAN+rVV10": {"on_each_member's_sign": {"agree": 2, "disagree": 0}, "on_each_pair's_order": {"agree": 1, "disagree": 0}, "mean_difference": 0.965, "mean_absolute_difference_as_percent_of_the_mean_size": 39.3, "mean_absolute_difference_in_changes_between_members_as_percent_of_their_mean_size": 7.6}}}, {"quantity": "the barrier to uniform reversal by the layered hexagonal structure, in meV per formula unit", "methods_and_checks": ["DFT, from structures that the learned potential PET-MAD proposed. Each semilocal functional has its own relaxations, and any other method is a single point on those of r²SCAN+rVV10. A barrier is its top over the starting state, so it leaves out the larger climb from any lower structure on the way. Barriers have no measured values. The nearest checks against measurements follow, for r²SCAN+rVV10. The steepest slope of a uniform reversal's energy against its polarisation, in stress-free cells, against alloy films' coercive fields: 4.0 times as large on 9 values (mark 50%). This missed our marks. In clamped AlScN it's 6 times. Films switch by nuclei and moving walls. That slope's relative changes, against those of coercive fields: the changes are 39% off; 12 of 14 go the right way. This met our marks."], "members": [{"member": "Ta", "r²SCAN+rVV10": 211.3, "r²SCAN": 220.8, "PBEsol": 179.8, "LDA": 179.0, "HSE06": 208.1}, {"member": "V", "r²SCAN+rVV10": 215.5, "r²SCAN": 224.9, "PBEsol": 184.0, "LDA": 182.7, "HSE06": 216.2}], "agreement": {"margin": 2.0, "all methods": {"on_each_member's_sign": {"agree": 2, "disagree": 0}, "on_each_pair's_order": {"agree": 1, "disagree": 0}}, "r²SCAN against r²SCAN+rVV10": {"on_each_member's_sign": {"agree": 2, "disagree": 0}, "on_each_pair's_order": {"agree": 1, "disagree": 0}, "mean_difference": 9.45, "mean_absolute_difference_as_percent_of_the_mean_size": 4.4, "mean_absolute_difference_in_changes_between_members_as_percent_of_their_mean_size": 2.4}, "PBEsol against r²SCAN+rVV10": {"on_each_member's_sign": {"agree": 2, "disagree": 0}, "on_each_pair's_order": {"agree": 1, "disagree": 0}, "mean_difference": -31.5, "mean_absolute_difference_as_percent_of_the_mean_size": 14.8, "mean_absolute_difference_in_changes_between_members_as_percent_of_their_mean_size": 0.0}, "LDA against r²SCAN+rVV10": {"on_each_member's_sign": {"agree": 2, "disagree": 0}, "on_each_pair's_order": {"agree": 1, "disagree": 0}, "mean_difference": -32.6, "mean_absolute_difference_as_percent_of_the_mean_size": 15.3, "mean_absolute_difference_in_changes_between_members_as_percent_of_their_mean_size": 11.9}, "HSE06 against r²SCAN+rVV10": {"on_each_member's_sign": {"agree": 2, "disagree": 0}, "on_each_pair's_order": {"agree": 1, "disagree": 0}, "mean_difference": -1.25, "mean_absolute_difference_as_percent_of_the_mean_size": 0.9, "mean_absolute_difference_in_changes_between_members_as_percent_of_their_mean_size": 92.9}}}, {"quantity": "the barrier on the lowest free path found, in meV per formula unit", "methods_and_checks": ["DFT, from structures that the learned potential PET-MAD proposed. Each semilocal functional has its own relaxations, and any other method is a single point on those of r²SCAN+rVV10. A barrier is its top over the starting state, so it leaves out the larger climb from any lower structure on the way. On a free path the rows of atoms needn't reverse in step, so its barrier depends on the cell's size. The main method is r²SCAN+rVV10. The other methods have only the saddle that is highest in the main one. Barriers have no measured values. The nearest checks against measurements follow, for r²SCAN+rVV10. The steepest slope of a uniform reversal's energy against its polarisation, in stress-free cells, against alloy films' coercive fields: 4.0 times as large on 9 values (mark 50%). This missed our marks. In clamped AlScN it's 6 times. Films switch by nuclei and moving walls. That slope's relative changes, against those of coercive fields: the changes are 39% off; 12 of 14 go the right way. This met our marks."], "members": [{"member": "Ta", "r²SCAN+rVV10": 86.8, "r²SCAN": 83.0, "PBEsol": 84.5, "LDA": 88.0, "HSE06": 83.1}, {"member": "V", "r²SCAN+rVV10": 87.9, "r²SCAN": 84.4, "PBEsol": 85.3, "LDA": 88.7, "HSE06": 84.3}], "agreement": {"margin": 2.0, "all methods": {"on_each_member's_sign": {"agree": 2, "disagree": 0}, "on_each_pair's_order": {"agree": 0, "disagree": 0, "too_close_to_tell": 1}}, "r²SCAN against r²SCAN+rVV10": {"on_each_member's_sign": {"agree": 2, "disagree": 0}, "on_each_pair's_order": {"agree": 0, "disagree": 0, "too_close_to_tell": 1}, "mean_difference": -3.65, "mean_absolute_difference_as_percent_of_the_mean_size": 4.2, "mean_absolute_difference_in_changes_between_members_as_percent_of_their_mean_size": null}, "PBEsol against r²SCAN+rVV10": {"on_each_member's_sign": {"agree": 2, "disagree": 0}, "on_each_pair's_order": {"agree": 0, "disagree": 0, "too_close_to_tell": 1}, "mean_difference": -2.45, "mean_absolute_difference_as_percent_of_the_mean_size": 2.8, "mean_absolute_difference_in_changes_between_members_as_percent_of_their_mean_size": null}, "LDA against r²SCAN+rVV10": {"on_each_member's_sign": {"agree": 2, "disagree": 0}, "on_each_pair's_order": {"agree": 0, "disagree": 0, "too_close_to_tell": 1}, "mean_difference": 1.0, "mean_absolute_difference_as_percent_of_the_mean_size": 1.1, "mean_absolute_difference_in_changes_between_members_as_percent_of_their_mean_size": null}, "HSE06 against r²SCAN+rVV10": {"on_each_member's_sign": {"agree": 2, "disagree": 0}, "on_each_pair's_order": {"agree": 0, "disagree": 0, "too_close_to_tell": 1}, "mean_difference": -3.65, "mean_absolute_difference_as_percent_of_the_mean_size": 4.2, "mean_absolute_difference_in_changes_between_members_as_percent_of_their_mean_size": null}}}, {"quantity": "the polarisation that reverses by the layered hexagonal structure, in μC/cm²", "methods_and_checks": ["DFT, from structures that the learned potential PET-MAD proposed. Each semilocal functional has its own relaxations, and any other method is a single point on those of r²SCAN+rVV10. The nearest checks against measurements follow, for r²SCAN+rVV10. The polarisation, against the remanent one of AlScN, AlBN, AlYN, AlGdN, GaScN and ZnMgO films: 7% off on 15 values (mark 10%); the changes are 37% off; 6 of 6 go the right way. This met our marks."], "members": [{"member": "Ta", "r²SCAN+rVV10": 132.3, "r²SCAN": 132.0, "PBEsol": 131.3, "LDA": 133.4}, {"member": "V", "r²SCAN+rVV10": 133.8, "r²SCAN": 133.5, "PBEsol": 132.8, "LDA": 135.0}], "agreement": {"margin": 0.3, "all methods": {"on_each_member's_sign": {"agree": 2, "disagree": 0}, "on_each_pair's_order": {"agree": 1, "disagree": 0}}, "r²SCAN against r²SCAN+rVV10": {"on_each_member's_sign": {"agree": 2, "disagree": 0}, "on_each_pair's_order": {"agree": 1, "disagree": 0}, "mean_difference": -0.3, "mean_absolute_difference_as_percent_of_the_mean_size": 0.2, "mean_absolute_difference_in_changes_between_members_as_percent_of_their_mean_size": 0.0}, "PBEsol against r²SCAN+rVV10": {"on_each_member's_sign": {"agree": 2, "disagree": 0}, "on_each_pair's_order": {"agree": 1, "disagree": 0}, "mean_difference": -1.0, "mean_absolute_difference_as_percent_of_the_mean_size": 0.8, "mean_absolute_difference_in_changes_between_members_as_percent_of_their_mean_size": 0.0}, "LDA against r²SCAN+rVV10": {"on_each_member's_sign": {"agree": 2, "disagree": 0}, "on_each_pair's_order": {"agree": 1, "disagree": 0}, "mean_difference": 1.15, "mean_absolute_difference_as_percent_of_the_mean_size": 0.9, "mean_absolute_difference_in_changes_between_members_as_percent_of_their_mean_size": 6.7}}}]}